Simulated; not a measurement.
{"formula": "La3IrAs", "space_group": "Cmcm", "property": "relaxed structure and formation energy", "method": {"name": "r²SCAN+rVV10", "program": "our DFT code"}, "notes": ["A learned potential took the relaxation's first steps, and DFT finished it. No distortion of lower symmetry was looked for, except any that an order of spins or orbitals brings, so the crystal may be unstable against one.", "The values with spin–orbit coupling rest on a further run, with no atom moved and the spins started along c. All the others leave it out. In our tests on six compounds, our DFT code and VASP differed by 0.01 eV per atom on average in the coupling's effect on the formation energy.", "The hull is built from a list of measured and predicted phases of these elements, in the same method. Most of those were relaxed by a learned potential and then loosely by DFT, which in a few left the potential's cell as it was.", "In our tests the cohesive energies of 22 transition metals missed by 0.4 eV per atom on average, and a compound carries its elements' errors in proportion.", "The states at the Fermi level are averaged over about 0.1 eV.", "A label such as La1 counts that element's sites, in the structure's order.", "The formation energy is relative to double hcp La, fcc Ir and grey As.", "Our list of phases has no other structure of this formula, so none was compared."], "caution": "Some of these results are doubtful; see the notes after them.", "structure": {"cell": {"a": 4.236, "b": 13.087, "c": 10.538}, "sites": [["La", "4c", 0, 0.0776, 0.25], ["La", "8f", 0, 0.3567, 0.0583], ["Ir", "4a", 0, 0, 0], ["As", "4c", 0, 0.7505, 0.25]], "relaxed_in": "r²SCAN+rVV10", "before_relaxation": {"source": "a calculated one from the Open Quantum Materials Database", "space_group": "Cmcm", "cell": {"a": 4.253, "b": 13.25, "c": 10.556}, "sites": [["La", "4c", 0, 0.0806, 0.25], ["La", "8f", 0, 0.3574, 0.0585], ["Ir", "4a", 0, 0, 0], ["As", "4c", 0, 0.7512, 0.25]]}}, "values": {"formation_energy_eV_per_atom": -1.009, "energy_above_hull_meV_per_atom": 112, "cohesive_energy_eV_per_atom": 5.68, "band_gap_eV": 0.0, "states_at_fermi_level_per_eV_per_atom": 0.69, "unenhanced_sommerfeld_coefficient_mJ_per_K2_per_mol_of_atoms": 1.63, "density_g_per_cm3": 7.78, "volume_Å3_per_atom": 29.21, "magnetic_order": "ferromagnetic", "kind_of_order_is_decided_in_this_method": false, "net_moment_μB_per_formula_unit": 0.33, "formation_energy_with_spin_orbit_eV_per_atom": -0.996, "band_gap_with_spin_orbit_eV": 0.0, "states_at_fermi_level_with_spin_orbit_per_eV_per_atom": 0.63, "dimensions_of_bonding": 3, "is_polar": false, "nearest_neighbours_Å": {"La–Ir": 2.82, "La–As": 3.1}, "neighbours": {"La1": "2 Ir at 2.82 Å, 2 As at 3.10 Å and 4 La at 3.97 Å", "La2": "2 Ir at 2.89 Å (94° apart), 3 As (2 at 3.24 and 1 at 3.54 Å) and 9 La at 3.71 to 4.17 Å", "Ir": "6 La (2 at 2.82 and 4 at 2.89 Å) [octahedron, angles 86 to 94°]", "As": "8 La (2 at 3.10, 4 at 3.24 and 2 at 3.54 Å)"}, "lowest_mixture_of_other_formulas": [{"formula": "LaAs", "space_group": "Fm-3m", "share_of_atoms": 0.4, "formation_energy_eV_per_atom": -1.834, "structure_is_from": "the Materials Project"}, {"formula": "La7Ir3", "space_group": "P6_3mc", "share_of_atoms": 0.333, "formation_energy_eV_per_atom": -0.604, "structure_is_from": "the Materials Project"}, {"formula": "La5Ir3", "space_group": "P4/ncc", "share_of_atoms": 0.267, "formation_energy_eV_per_atom": -0.695, "structure_is_from": "the Materials Project"}], "energy_above_that_mixture_meV_per_atom": 112}, "notes_on_the_results": {"notes": ["Through its 2 As, La1 shares edges with 2 La, and corners with 10 La (La–As–La 73 to 139°). Through its 3 As, La2 shares edges with 4 La, and corners with 13 La (La–As–La 73 to 139°). That count leaves out Ir.", "The magnetic order is undecided, since no order with opposed spins was tried. DFT often gives a metal weak moments that the real one lacks, so this one's may not be real."], "on_the_method": {"known_error": "On compounds with a large volume per atom in our tests, it missed measured formation enthalpies by 0.06 eV per atom and volumes by 1.7% on average. Its competing phases and elements may have used any of our builds. Put on one zero, their energies agreed within 0.13 meV per atom in nine of ten, but about one magnetic run in fifty ended in another state."}}, "run_times": {"relaxation_and_ground_state": ["The learned potential PET-MAD, first guess at the structure, which DFT may not use (10 atoms): 18 s on 4 vCPUs (AMD EPYC).", "Our DFT code, r²SCAN+rVV10 single point, 2 runs (10 atoms): 20 s (108 k-points, light settings) and 37 s (48 k-points, spin-polarised) on 4 vCPUs (Intel Xeon).", "Our DFT code, r²SCAN+rVV10 single point, 4 runs (10 atoms): from 17 s (288 k-points) to 78 s (288 k-points, spin-polarised) on 16 vCPUs (Intel Xeon), summing to 2.4 min.", "Our DFT code, r²SCAN+rVV10 relaxation, 2 runs (10 atoms, 144 k-points): 23 s (7 steps) and 25 s (spin-polarised, 6 steps) on 16 vCPUs.", "Our DFT code, r²SCAN+rVV10 single point with band energies (10 atoms, 288 k-points, bands at 160 k-points, spin-polarised): 76 s on 16 vCPUs (Intel Xeon).", "Our DFT code, r²SCAN+rVV10 single point with density of states (10 atoms, 96 k-points, 768-point k-mesh for the density of states, spin-polarised): 36 s on 16 vCPUs (Intel Xeon).", "Our DFT code, r²SCAN+rVV10+SOC single point with density of states (10 atoms, 96 k-points, 768-point k-mesh for the density of states): 3.4 min on 16 vCPUs (Intel Xeon).", "Together these used 2.4 vCPU-hours."]}}